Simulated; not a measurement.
{"formula": "C2H8CdN4O8Re2S2", "space_group": "P2_1/c", "property": "Bader charges", "method": {"name": "r²SCAN+rVV10, with Bader's analysis of the density", "program": "our DFT code", "known_error": "In our tests on over 100 crystals, our DFT code's and VASP's mean charges of an element differed by 0.01 e in the median, and by about 0.3 e at most, in perchlorates, where our DFT code's match a calculation with all the electrons."}, "notes": ["Sites are numbered by element in the order of the structure's list, and are given only where an element's atoms differ by 0.05 e or more.", "A Bader charge is not an oxidation state: in a salt it's usually smaller, and in an alloy it also counts how the atoms share the space.", "Our own script averages the atoms' charges, and gives any maximum of the density on a bond between two like atoms of a non-metal or metalloid to those atoms.", "The values leave out spin–orbit coupling.", "The remaining notes are on the crystal's structure and ground state.", "The gap in r²SCAN+rVV10 is typically 20 to 30% too narrow, by our tests."], "structure": {"cell": {"a": 5.99, "b": 11.084, "c": 10.086, "beta": 97.58}, "sites": [["Cd", "2a", 0, 0, 0], ["Re", "4e", 0.4722, 0.2755, 0.4284], ["C", "4e", 0.0878, 0.0302, 0.69], ["O", "4e", 0.1995, 0.1798, 0.9488], ["O", "4e", 0.3364, 0.6163, 0.5046], ["O", "4e", 0.4981, 0.7489, 0.7368], ["O", "4e", 0.4684, 0.6417, 0.9875], ["N", "4e", -0.0159, 0.6238, 0.8848], ["N", "4e", 0.3051, 0.4969, 0.2111], ["H", "4e", 0.1203, 0.1796, 0.5728], ["H", "4e", 0.1508, 0.6426, 0.8967], ["H", "4e", 0.3526, 0.5755, 0.2573], ["H", "4e", 0.4165, 0.0454, 0.659], ["S", "4e", 0.1076, 0.0575, 0.2414]], "relaxed_in": "r²SCAN+rVV10", "starting_structure": "a measured one from the Crystallography Open Database"}, "values": {"mean_charges_e": {"Cd": 1.25, "Re": 2.92, "C": 1.09, "O": -0.95, "N": -1.3, "H": 0.49, "S": -0.2}, "charges_of_unlike_sites_e": {"O1": -0.99, "O2": -0.96, "O3": -0.92, "O4": -0.92}, "mean_basin_volumes_Å3": {"Cd": 15.8, "Re": 11.5, "C": 6.2, "O": 16.9, "N": 15.7, "H": 2.8, "S": 29.2}}, "ground_state": {"method": "r²SCAN+rVV10", "program": "our DFT code", "energy_above_hull_meV_per_atom": 103, "magnetic_order": "none"}, "notes_on_the_results": {"notes": ["The remaining notes are on the crystal's structure and ground state.", "Its volume ends 6% smaller than in the measured structure from which it began. The calculation leaves out thermal and zero-point expansion."]}, "run_times": {"this_property": ["Our DFT code, r²SCAN+rVV10 single point with Bader charges (54 atoms, 60 k-points): 38 s on 16 vCPUs (AMD EPYC)."]}}